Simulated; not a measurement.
{"formula": "TiAl3", "space_group": "Pm-3m", "property": "surface energy and work function", "of": {"face": "(1 1 0)", "termination": "half a plane of Al, with TiAl at 1.40 Å beneath it as cut"}, "method": {"name": "r²SCAN on a slab", "program": "dft", "known_error": "In our r²SCAN tests, work functions were 0.2 eV too low on average and up to 0.7 (37 faces of 16 crystals), and five elements' mean surface energies within 21% of measurement; compounds' are untested."}, "notes": ["The surface stress is rough: in our test on one face of a metal, it went from 0.8 to 1.9 N/m with the mesh and the thickness.", "The cut leaves half of one plane on each side, and a face that ends in a whole plane can have very different values.", "The cut breaks 27.1 Al–Al (2.80 Å) and 27.1 Ti–Al (2.80 Å) bonds per nm², for the two new faces together.", "The slab is bare and stoichiometric. A learned potential (PET-OMat) chose its cut and starting positions, from which r²SCAN relaxed it. A reconstruction may have been missed, and no other thickness was tried."], "caution": "The crystal's structure or ground state is in some doubt; see the notes after the results.", "structure": {"cell": {"a": 3.956}, "sites": [["Ti", "1a", 0, 0, 0], ["Al", "3c", 0, 0.5, 0.5]], "relaxed_in": "r²SCAN", "starting_structure": "a calculated one from the Materials Cloud three-dimensional crystals database, as copied in the data set Massive Atomic Diversity", "slab": {"atoms": 48, "thickness_A": 16.8, "surface_cell": {"a": 5.59, "b": 7.91, "gamma": 90.0}}}, "values": {"surface_energy_J_per_m2": 1.54, "work_function_eV": 4.22, "tensile_surface_stress_averaged_over_directions_N_per_m": 1.7, "outer_atoms_move_out_from_slab_middle_A": {"Al": -0.07}}, "ground_state": {"method": "r²SCAN", "program": "dft", "energy_above_hull_meV_per_atom": 33, "magnetic_order": "none"}, "notes_on_the_results": {"notes": ["Another cut of this face gives 1.61 J/m², as the mean of its two sides.", "Another cut of this face gives 1.44 J/m².", "The remaining notes are on the crystal's structure and ground state.", "The crystal lies 33 meV per atom above another structure of this formula, in space group I4/mmm."]}, "run_times": {"this_property": ["The learned potential PET-OMat, first guess at the structure, which DFT may not use (4 atoms): 7 s on 4 vCPUs (AMD EPYC).", "The learned potential PET-OMat, screening and relaxations of candidate slabs, 3 runs (at most 112 atoms): from 24 s (1 face) to 99 s (8 faces) on 16 vCPUs (AMD EPYC), summing to 2.6 min.", "r²SCAN relaxation in a fixed cell, 5 runs (cell with vacuum): from 11 s (28 atoms, 49 k-points, 5 steps) to 31 s (48 atoms, 35 k-points, 6 steps) on 16 vCPUs (AMD EPYC), summing to 88 s.", "r²SCAN single point, 4 runs (cell with vacuum): from 9 s (28 atoms, 100 k-points) to 34 s (48 atoms, 70 k-points) on 16 vCPUs (AMD EPYC), summing to 97 s.", "r²SCAN single point, 5 runs: from 8 s (4 atoms, 3,332 k-points) to 21 s (4 atoms, 2,900 k-points) on 4 vCPUs (AMD EPYC), summing to 72 s.", "Together these used 96 vCPU-minutes.", "These runs were for 5 cuts of its faces together."]}}